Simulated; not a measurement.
{"formula": "Rb2AgSrCl5", "space_group": "Cmc2_1", "property": "Bader charges", "method": {"name": "r²SCAN+rVV10, with Bader's analysis of the density", "program": "our DFT code", "known_error": "In our tests on over 100 crystals, our DFT code's and VASP's mean charges of an element differed by 0.01 e in the median, and by about 0.3 e at most, in perchlorates, where our DFT code's match a calculation with all the electrons."}, "notes": ["Sites are numbered by element in the order of the structure's list, and are given only where an element's atoms differ by 0.05 e or more.", "A Bader charge is not an oxidation state: in a salt it's usually smaller, and in an alloy it also counts how the atoms share the space.", "Our own script averages the atoms' charges, and gives any maximum of the density on a bond between two like atoms of a non-metal or metalloid to those atoms.", "The remaining notes are on the crystal's structure and ground state.", "r²SCAN+rVV10 puts Cu's and Ag's filled d levels too high, so such a compound's gap is typically 1 to 2 eV too narrow, and can close."], "values": {"mean_charges_e": {"Rb": 0.86, "Ag": 0.55, "Sr": 1.62, "Cl": -0.78}, "charges_of_unlike_sites_e": {"Cl1": -0.69, "Cl2": -0.83, "Cl3": -0.83, "Cl4": -0.8, "Cl5": -0.74}, "mean_basin_volumes_Å3": {"Rb": 27.0, "Ag": 23.1, "Sr": 18.8, "Cl": 33.5}}, "structure": {"cell": {"a": 4.352, "b": 18.347, "c": 13.183}, "sites": [["Rb", "4a", 0, 0.1105, 0], ["Rb", "4a", 0, 0.1258, 0.3825], ["Ag", "4a", 0, 0.4875, 0.2216], ["Sr", "4a", 0, 0.2037, 0.6824], ["Cl", "4a", 0, 0.05, 0.6341], ["Cl", "4a", 0, 0.2891, 0.0373], ["Cl", "4a", 0, 0.3054, 0.3266], ["Cl", "4a", 0, 0.3602, 0.6882], ["Cl", "4a", 0, 0.4996, 0.9107]], "relaxed_in": "r²SCAN+rVV10", "starting_structure": "a calculated one from the Alexandria database"}, "ground_state": {"method": "r²SCAN+rVV10", "program": "our DFT code", "energy_above_hull_meV_per_atom": 22, "magnetic_order": "none"}, "run_times": {"this_property": ["Our DFT code, r²SCAN+rVV10 single point with Bader charges (18 atoms, 80 k-points): 22 s on 16 vCPUs (Intel Xeon)."]}}